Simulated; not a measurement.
{"series": "Responses to fields and strains: Hf0.5Zr0.5O2 with 4 X on cation sites, 2 Si on cation sites and 2 anion vacancies, in a cell of 32 formula units, stress-free", "what_changes": "the element X", "about": "These values are gathered from the members' own records, and the series may have further members that aren't given here. A pair of members is compared in the methods that have both. The methods disagree on it if two put it in opposite orders, each by more than any stated margin, and it's otherwise too close to tell if one is within that margin. Signs are counted likewise. A percentage is null where the mean size is within the margin. Agreement between methods doesn't show that they're right.", "quantities": [{"quantity": "the polar phase's mean static permittivity", "methods_and_checks": ["DFT, for one domain at 0 K, from structures that the learned potential PET-MAD proposed. Each functional has its own relaxations. Against measurements, the static permittivity of stress-free cells in r²SCAN+rVV10 had errors of −31 to +145% (8 values) in HfO2 and its alloys and −11 to +27% (6 values) in ZrO2 and its alloys."], "members": [{"member": "Al", "note": "In r²SCAN+rVV10, r²SCAN and HSE06 the polar cell lies 26 to 30% of the way from the pure phase to the monoclinic phase, so its piezoelectric constants can be far from an undistorted one's.", "r²SCAN+rVV10": 24.5, "r²SCAN": 24.6, "PBEsol": 26.2, "LDA": 24.5, "HSE06": 23.9}, {"member": "La", "note": "In r²SCAN and HSE06 the polar cell lies 25 to 26% of the way from the pure phase to the monoclinic phase, so its piezoelectric constants can be far from an undistorted one's.", "r²SCAN+rVV10": 25.1, "r²SCAN": 25.6, "PBEsol": 27.0, "LDA": 28.8, "HSE06": 24.8}, {"member": "Gd", "note": "In HSE06 the polar cell lies 25% of the way from the pure phase to the tetragonal phase, so its piezoelectric constants can be far from an undistorted one's. Of two searches for the stress-free polar phase, before any neutral vacancy was added, the less distorted cell was kept, which lay 20% of the way to another phase or variant. The other, at 33%, was 4 meV per formula unit lower in r²SCAN+rVV10.", "r²SCAN+rVV10": 24.9, "r²SCAN": 26.3, "PBEsol": 26.4, "LDA": 27.0, "HSE06": 25.8}], "agreement": {"margin": 0.2, "all methods": {"on_each_member's_sign": {"agree": 3, "disagree": 0}, "on_each_pair's_order": {"agree": 1, "disagree": 1, "too_close_to_tell": 1}}, "r²SCAN against r²SCAN+rVV10": {"on_each_member's_sign": {"agree": 3, "disagree": 0}, "on_each_pair's_order": {"agree": 2, "disagree": 0, "too_close_to_tell": 1}, "mean_difference": 0.667, "mean_absolute_difference_as_percent_of_the_mean_size": 2.7, "mean_absolute_difference_in_changes_between_members_as_percent_of_their_mean_size": 216.7}, "PBEsol against r²SCAN+rVV10": {"on_each_member's_sign": {"agree": 3, "disagree": 0}, "on_each_pair's_order": {"agree": 1, "disagree": 0, "too_close_to_tell": 2}, "mean_difference": 1.7, "mean_absolute_difference_as_percent_of_the_mean_size": 6.8, "mean_absolute_difference_in_changes_between_members_as_percent_of_their_mean_size": 66.7}, "LDA against r²SCAN+rVV10": {"on_each_member's_sign": {"agree": 3, "disagree": 0}, "on_each_pair's_order": {"agree": 2, "disagree": 0, "too_close_to_tell": 1}, "mean_difference": 1.93, "mean_absolute_difference_as_percent_of_the_mean_size": 7.8, "mean_absolute_difference_in_changes_between_members_as_percent_of_their_mean_size": 616.7}, "HSE06 against r²SCAN+rVV10": {"on_each_member's_sign": {"agree": 3, "disagree": 0}, "on_each_pair's_order": {"agree": 2, "disagree": 0, "too_close_to_tell": 1}, "mean_difference": 0.0, "mean_absolute_difference_as_percent_of_the_mean_size": 2.4, "mean_absolute_difference_in_changes_between_members_as_percent_of_their_mean_size": 250.0}}}, {"quantity": "the polar phase's e33, in C/m²", "methods_and_checks": ["DFT, for one domain at 0 K, from structures that the learned potential PET-MAD proposed. Each functional has its own relaxations. Signs are for an axis along the polarisation, as counted from the fluorite structure. This quantity wasn't checked against measurements in HfO2 or ZrO2."], "members": [{"member": "Al", "note": "In r²SCAN+rVV10, r²SCAN and HSE06 the polar cell lies 26 to 30% of the way from the pure phase to the monoclinic phase, so its piezoelectric constants can be far from an undistorted one's.", "PBEsol": -1.71, "LDA": -0.93, "HSE06": -1.18}, {"member": "La", "note": "In r²SCAN and HSE06 the polar cell lies 25 to 26% of the way from the pure phase to the monoclinic phase, so its piezoelectric constants can be far from an undistorted one's.", "r²SCAN": 0.39, "PBEsol": 0.21, "LDA": 0.89, "HSE06": 0.56}, {"member": "Gd", "note": "In HSE06 the polar cell lies 25% of the way from the pure phase to the tetragonal phase, so its piezoelectric constants can be far from an undistorted one's. Of two searches for the stress-free polar phase, before any neutral vacancy was added, the less distorted cell was kept, which lay 20% of the way to another phase or variant. The other, at 33%, was 4 meV per formula unit lower in r²SCAN+rVV10.", "r²SCAN": -1.39, "PBEsol": -1.11, "LDA": -1.0, "HSE06": -1.56}]}, {"quantity": "the polar phase's d33 with its plane clamped, in pm/V", "methods_and_checks": ["DFT, for one domain at 0 K, from structures that the learned potential PET-MAD proposed. Each functional has its own relaxations. Signs are for an axis along the polarisation, as counted from the fluorite structure. This quantity wasn't checked against measurements in HfO2 or ZrO2."], "members": [{"member": "Al", "note": "In r²SCAN+rVV10, r²SCAN and HSE06 the polar cell lies 26 to 30% of the way from the pure phase to the monoclinic phase, so its piezoelectric constants can be far from an undistorted one's. The polar phase's softest strain has a modulus of 11 GPa in r²SCAN+rVV10, 10 GPa in r²SCAN, 12 GPa in PBEsol, 32 GPa in LDA and 19 GPa in HSE06, so the constants d that involve it are uncertain.", "r²SCAN": -3.69, "PBEsol": -6.44, "LDA": -2.74, "HSE06": -3.56}, {"member": "La", "note": "In r²SCAN and HSE06 the polar cell lies 25 to 26% of the way from the pure phase to the monoclinic phase, so its piezoelectric constants can be far from an undistorted one's.", "r²SCAN+rVV10": 0.0, "r²SCAN": 1.05, "PBEsol": 0.37, "LDA": 2.88, "HSE06": 1.7}, {"member": "Gd", "note": "In HSE06 the polar cell lies 25% of the way from the pure phase to the tetragonal phase, so its piezoelectric constants can be far from an undistorted one's. Of two searches for the stress-free polar phase, before any neutral vacancy was added, the less distorted cell was kept, which lay 20% of the way to another phase or variant. The other, at 33%, was 4 meV per formula unit lower in r²SCAN+rVV10.", "r²SCAN": -4.49, "PBEsol": -3.53, "LDA": -3.1, "HSE06": -5.07}]}, {"quantity": "the tetragonal phase's mean static permittivity", "methods_and_checks": ["DFT, for one domain at 0 K, from structures that the learned potential PET-MAD proposed. Each functional has its own relaxations. Against measurements, the static permittivity of stress-free cells in r²SCAN+rVV10 had errors of −31 to +145% (8 values) in HfO2 and its alloys and −11 to +27% (6 values) in ZrO2 and its alloys."], "members": [{"member": "Al", "note": "In every method the tetragonal cell has distorted with the cell's own period, and only 41 to 56% of the Hf and Zr that could have eight bonds keep them. That can halve its permittivity. The tetragonal phase's ions don't respond linearly to fields of ±1 MV/cm in r²SCAN+rVV10, so its linear values may hold only for much smaller ones.", "r²SCAN+rVV10": 26.5, "r²SCAN": 24.5, "PBEsol": 28.5, "LDA": 28.1, "HSE06": 23.7}, {"member": "La", "note": "In every method the tetragonal cell has distorted with the cell's own period, and only 36 to 46% of the Hf and Zr that could have eight bonds keep them. That can halve its permittivity.", "r²SCAN+rVV10": 26.4, "r²SCAN": 27.6, "PBEsol": 27.0, "LDA": 25.0, "HSE06": 26.5}, {"member": "Gd", "note": "In every method the tetragonal cell has distorted with the cell's own period, and only 51 to 56% of the Hf and Zr that could have eight bonds keep them. That can halve its permittivity.", "r²SCAN+rVV10": 29.5, "r²SCAN": 31.6, "PBEsol": 31.5, "LDA": 28.5, "HSE06": 30.3}], "agreement": {"margin": 0.3, "all methods": {"on_each_member's_sign": {"agree": 3, "disagree": 0}, "on_each_pair's_order": {"agree": 2, "disagree": 1}}, "r²SCAN against r²SCAN+rVV10": {"on_each_member's_sign": {"agree": 3, "disagree": 0}, "on_each_pair's_order": {"agree": 2, "disagree": 0, "too_close_to_tell": 1}, "mean_difference": 0.433, "mean_absolute_difference_as_percent_of_the_mean_size": 6.4, "mean_absolute_difference_in_changes_between_members_as_percent_of_their_mean_size": 132.3}, "PBEsol against r²SCAN+rVV10": {"on_each_member's_sign": {"agree": 3, "disagree": 0}, "on_each_pair's_order": {"agree": 2, "disagree": 0, "too_close_to_tell": 1}, "mean_difference": 1.53, "mean_absolute_difference_as_percent_of_the_mean_size": 5.6, "mean_absolute_difference_in_changes_between_members_as_percent_of_their_mean_size": 45.2}, "LDA against r²SCAN+rVV10": {"on_each_member's_sign": {"agree": 3, "disagree": 0}, "on_each_pair's_order": {"agree": 2, "disagree": 0, "too_close_to_tell": 1}, "mean_difference": -0.267, "mean_absolute_difference_as_percent_of_the_mean_size": 4.9, "mean_absolute_difference_in_changes_between_members_as_percent_of_their_mean_size": 96.8}, "HSE06 against r²SCAN+rVV10": {"on_each_member's_sign": {"agree": 3, "disagree": 0}, "on_each_pair's_order": {"agree": 2, "disagree": 0, "too_close_to_tell": 1}, "mean_difference": -0.633, "mean_absolute_difference_as_percent_of_the_mean_size": 4.5, "mean_absolute_difference_in_changes_between_members_as_percent_of_their_mean_size": 116.1}}}, {"quantity": "the monoclinic phase's mean static permittivity", "methods_and_checks": ["DFT, for one domain at 0 K, from structures that the learned potential PET-MAD proposed. Each functional has its own relaxations. Against measurements, the static permittivity of stress-free cells in r²SCAN+rVV10 had errors of −31 to +145% (8 values) in HfO2 and its alloys and −11 to +27% (6 values) in ZrO2 and its alloys."], "members": [{"member": "Al", "r²SCAN+rVV10": 17.5, "r²SCAN": 17.5, "PBEsol": 18.1, "LDA": 17.3, "HSE06": 16.9}, {"member": "La", "r²SCAN+rVV10": 19.4, "r²SCAN": 20.0, "PBEsol": 20.4, "LDA": 19.2}, {"member": "Gd", "r²SCAN+rVV10": 17.7, "r²SCAN": 18.2, "PBEsol": 18.6, "LDA": 17.6, "HSE06": 17.6}], "agreement": {"margin": 0.2, "all methods": {"on_each_member's_sign": {"agree": 3, "disagree": 0}, "on_each_pair's_order": {"agree": 2, "disagree": 0, "too_close_to_tell": 1}}, "r²SCAN against r²SCAN+rVV10": {"on_each_member's_sign": {"agree": 3, "disagree": 0}, "on_each_pair's_order": {"agree": 2, "disagree": 0, "too_close_to_tell": 1}, "mean_difference": 0.367, "mean_absolute_difference_as_percent_of_the_mean_size": 2.0, "mean_absolute_difference_in_changes_between_members_as_percent_of_their_mean_size": 31.6}, "PBEsol against r²SCAN+rVV10": {"on_each_member's_sign": {"agree": 3, "disagree": 0}, "on_each_pair's_order": {"agree": 2, "disagree": 0, "too_close_to_tell": 1}, "mean_difference": 0.833, "mean_absolute_difference_as_percent_of_the_mean_size": 4.6, "mean_absolute_difference_in_changes_between_members_as_percent_of_their_mean_size": 21.1}, "LDA against r²SCAN+rVV10": {"on_each_member's_sign": {"agree": 3, "disagree": 0}, "on_each_pair's_order": {"agree": 2, "disagree": 0, "too_close_to_tell": 1}, "mean_difference": -0.167, "mean_absolute_difference_as_percent_of_the_mean_size": 0.9, "mean_absolute_difference_in_changes_between_members_as_percent_of_their_mean_size": 5.3}, "HSE06 against r²SCAN+rVV10": {"on_each_member's_sign": {"agree": 2, "disagree": 0}, "on_each_pair's_order": {"agree": 0, "disagree": 0, "too_close_to_tell": 1}, "mean_difference": -0.35, "mean_absolute_difference_as_percent_of_the_mean_size": 2.0, "mean_absolute_difference_in_changes_between_members_as_percent_of_their_mean_size": null}}}]}